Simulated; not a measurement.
{"subject": "A step of wet etching: the Zr–N bond of ZrF₃–NHZr(OH)₃, attacked in water by HF with H₃O⁺, with 3 further water molecules", "context": "The cluster is a free molecule that stands for one site of the oxidised surface of a nitride of Zr, with no lattice to hold it. A metal starts with at most four neighbours here, fewer than it has in many solids, and so may react far more easily than its film. Its levels include its uptake of water, which is taken to be fast, so they aren't like for like with a nonmetal's. It can take up only the case's own few waters, which it shares with any second metal, so it may still have too few. The etchant is met in acidified HF. Clusters and etchants are crossed systematically, so this needn't be a workable etch, and one step's rate isn't a film's etch rate.", "cluster_smiles": "[OH][Zr]([OH])([OH])[NH:2][Zr:1]([F])([F])[F]", "etchant_smiles": "[FH:3].[OH3+]", "numbered_atoms": "1 is the centre, 2 leaves it, and 3 or an atom like it attacks. Protons on N, O, S and halogens are free to move, so the names are of the starting forms.", "total_charge": 1, "method": {"search": "A learned potential (OrbMol-v2), with a correction for the solvent that we fitted to DFT, searched at random for the complexes, intermediates and saddles, with protons passing directly or by way of the other molecules. It kept only paths on which the named etchant breaks the named bond, though a water may bind the centre too, and which leave the cluster's other bonds whole. So an attack by another of the molecules, on another bond or on a capping group may be faster. It also left out structures with a further bridge to a metal, which can be much lower. Most of that search ran on a quicker network that we taught to copy the potential, which then refined the lowest. A second search tried more of the waters on each metal, and other ways of sharing them and their protons, at the minima and saddles of the likelier paths, and a third did so again at those that then seemed to decide the barrier. DFT converged those that seemed clearly lower, and ωB97M-V chose among them. B3LYP-D4 binds each of a metal's ligands about 10 kJ/mol more weakly than ωB97M-V. That, and its liking for H₃O⁺, were then allowed for in choosing those forms, the paths and the side wells. All structures are closed shells, so no path by way of radicals, or of the solid's own electrons and holes, was searched.", "structures_and_vibrations": "B3LYP-D4 in PySCF, in a C-PCM continuum of water with SMD's radii (but at least 2 Å for metals), then converged the lowest candidates, followed each saddle downhill to both its ends by relaxations in short steps, and gave the vibrations, by differences of its forces. Its basis is def2-SVP on H to F, and def2-TZVP on heavier atoms without the main groups' f functions, with diffuse functions on N, chalcogens and halogens. Every structure, vibration and energy here is from DFT or beyond. ", "energies": "Final energies are single points by PySCF, in the def2-TZVPD basis with density fitting, in SMD's continuum of water at 25 °C, with SMD18's radii for Br and I and at least 2 Å for each metal. Elements past Kr have def2's scalar-relativistic core potentials, and there is no other relativity, no spin–orbit coupling and no counterpoise correction. The second continuum is C-PCM, with 1.2 times the van der Waals radii (1.32 Å for H, and at least 2.4 Å for metals) and no surface tensions. The values in a vacuum are on the same structures. There most ions with two or more negative charges don't bind their last electrons, which only the basis holds in. CCSD(T) is a composite estimate of its basis limit in a vacuum, with ωB97M-V's solvation energy added: Hartree–Fock in quadruple zeta, MP2's correlation extrapolated from triple and quadruple zeta (both by PySCF), and Psi4's DLPNO-CCSD(T) less its local MP2 in triple zeta, with its normal cut-offs, but for a tight one on pairs and looser ones on triples. The bases are jun-cc-pV(n+d)Z for H, B to F and Al to Cl, cc-pwCVnZ for the d block, and aug-cc-pwCVnZ less its highest diffuse shell for the heavier p block, with core potentials from Cu on. The d block's outer cores and the heavier p block's d shells are correlated, and other cores are frozen. On 14 small reactions of ours, the local approximation was 0.014 eV (0.6% of their mean size) from canonical CCSD(T) on average, and at most 0.04 eV (3%), and bound every complex a little too weakly.", "charges_and_bond_orders": "Charges, Wiberg's bond orders (both in intrinsic atomic orbitals) and frontier levels are ωB97M-V's in SMD. Atoms are numbered by their lines in that point's own structure, and angles are in degrees.", "free_energies": "A free energy adds to each method's energy the zero-point and thermal terms of a rigid rotor and harmonic oscillator, with Grimme's free-rotor entropy for soft modes, at 1 mol/L. Each state is the lowest arrangement that was found for it, with no symmetry number or entropy of conformers, so values are for one bond. Changes of conformer and of hydrogen bonds, the moves of protons away from an intermediate's centre or within the reactants' and products' complexes, and a metal's uptake of water are all taken to be fast.", "barriers_and_rates": "The barrier is the largest rise in free energy along the path, from the separate reactants, their complex, or any intermediate that is reached before that rise's top. B3LYP-D4, with estimated thermal terms, judges which minima off the path are so reached. But where such a minimum seemed deep enough to raise the barrier, and its way in lay within about 30 kJ/mol of that top, ωB97M-V at 25 °C settles it for all methods. Every method's barrier is along the path that is lowest by ωB97M-V, which needn't be its own lowest. Rates are Eyring's, with no tunnelling or recrossing. The continuum is that of pure water at 25 °C at every temperature, which is a rough stand-in for a hot or concentrated bath, and its own entropy is counted in the energy. Bringing molecules together costs a gas's entropy here, so a barrier from the separate reactants probably grows too fast with temperature, by roughly 15 kJ/mol in 100 K, and these rates give no reliable activation energy."}, "known_errors": "These calculations missed their check against measurements, in every method. On 31 measured rates of molecules in water, ωB97M-V's barriers are 13 kJ/mol (17%) off on average, which is over a hundredfold in rate. It orders 49 of 53 clearly different pairs of molecules' rates rightly, but its differences are about as far off as the measured ones are large. Against 19 etch rates of Si, Ge and their compounds, each taken as one site's barrier, it's 27 kJ/mol (30%) off, and orders only 16 of 21 clear pairs rightly, so it doesn't predict selectivities. Its 22 activation energies are 30 kJ/mol (51%) too low on average. No molecule tested an oxidation, fluoride's attack on Si, or any bond of Si or Ge but Si–O, and nothing tested HfO₂, ZrO₂, a low-k film or any III–V compound but AlN. For metals, ωB97M-V's barriers are 15 kJ/mol (29%) too low on average for eight exchanges on dissolved Al and Ga. Against nine etch rates of metals' oxides they are 44 (54%) too low, and order only 8 of 14 clear pairs rightly. In our own tests, three new searches in place of the one, with an earlier and less thorough way of following them up, moved 102 barriers by 4 kJ/mol (6%) on average, 13 of them by over 10, and by at most 26. Converging and vibrating the structures again in a triple-zeta basis on every atom moved 21 smaller cases' barriers by 1.2 kJ/mol (1.4%) on average, and by at most 4. The forces leave out the grid's response. Adding it, on a finer grid, moved 34 structures' free energies by 0.3 kJ/mol on average (0.4% of a typical barrier), and by at most 3.", "separate_reactants": {"about": "The zero of every level is the cluster alone at 1 mol/L, and the etchant together with its waters at 1 mol/L, each in the continuum. That leaves out the coming together of HF and H₃O⁺ from a dilute bath, whose free energy is +21 kJ/mol by ωB97M-V at 1 mol/L, from three waters round each. Its metal has taken up no more water there, so the other levels include any that it then binds.", "cluster": {"centre": "Zr6", "centre's_charge": 1.94, "centre's_neighbours": [{"atoms": "Zr6–N5", "group": "NH(Zr), which leaves", "length_ang": 2.007, "bond_order": 1.05, "charge": -1.04, "hydrogen_bonds_accepted": 0}, {"atoms": "Zr6–F7", "group": "F", "length_ang": 1.962, "bond_order": 0.72, "charge": -0.56, "hydrogen_bonds_accepted": 0, "angle_from_the_leaving_atom": 108}, {"atoms": "Zr6–F8", "group": "F", "length_ang": 1.952, "bond_order": 0.76, "charge": -0.55, "hydrogen_bonds_accepted": 0, "angle_from_the_leaving_atom": 108}, {"atoms": "Zr6–F9", "group": "F", "length_ang": 1.961, "bond_order": 0.72, "charge": -0.56, "hydrogen_bonds_accepted": 0, "angle_from_the_leaving_atom": 107}], "highest_filled_eV": -9.809, "lowest_empty_eV": 0.483}, "etchant_with_its_waters": {"molecules": "HF + H₃O⁺ + 3 H₂O", "highest_filled_eV": -12.274, "imaginary_modes_counted_as_real_per_cm": ["30i"]}}, "mechanism": "binding first: the metal takes a new group, beside its waters or in place of one, and the bond breaks afterwards", "lowest_path_found": [{"point": "the reactants' complex", "molecules": "Zr₂H₁₄NO₇F₃²⁺ + F⁻", "free_energy_at_25_C_kJ_per_mol": {"ωB97M-V": -205.3, "PBE0-D3(BJ)": -170.5, "r²SCAN-D4": -189.4, "LC-ωPBE-D3(BJ)": -205.3, "ωB97M-V in C-PCM": -231.0}, "energy_without_thermal_terms_by_ωB97M-V_kJ_per_mol": -293.6, "centre": "Zr6", "centre's_charge": 1.91, "centre's_neighbours": [{"atoms": "Zr6–N5", "group": "NH₂(Zr), which leaves", "length_ang": 2.269, "bond_order": 0.48, "charge": -0.96, "hydrogen_bonds_accepted": 0}, {"atoms": "Zr6–F7", "group": "F", "length_ang": 1.98, "bond_order": 0.7, "charge": -0.57, "hydrogen_bonds_accepted": 0, "angle_from_the_leaving_atom": 90}, {"atoms": "Zr6–F8", "group": "F", "length_ang": 2.029, "bond_order": 0.57, "charge": -0.57, "hydrogen_bonds_accepted": 1, "angle_from_the_leaving_atom": 99}, {"atoms": "Zr6–F9", "group": "F", "length_ang": 1.984, "bond_order": 0.7, "charge": -0.56, "hydrogen_bonds_accepted": 0, "angle_from_the_leaving_atom": 154}, {"atoms": "Zr6–O11", "group": "OH₂", "length_ang": 2.167, "bond_order": 0.48, "charge": -0.72, "hydrogen_bonds_accepted": 0, "angle_from_the_leaving_atom": 87}, {"atoms": "Zr6–O12", "group": "OH₂", "length_ang": 2.211, "bond_order": 0.42, "charge": -0.7, "hydrogen_bonds_accepted": 0, "angle_from_the_leaving_atom": 75}]}, {"point": "saddle 1", "what": "Between the two ends of its descents, Zr6–F10 forms.", "unstable_mode_per_cm": "122i", "that_mode_mostly_changes": ["Zr6–F10"], "free_energy_at_25_C_kJ_per_mol": {"ωB97M-V": -178.5, "PBE0-D3(BJ)": -139.4, "r²SCAN-D4": -162.7, "LC-ωPBE-D3(BJ)": -174.4, "ωB97M-V in C-PCM": -208.6}, "energy_without_thermal_terms_by_ωB97M-V_kJ_per_mol": -278.4, "centre": "Zr6", "centre's_charge": 1.9, "centre's_neighbours": [{"atoms": "Zr6–N5", "group": "NH₂(Zr), which leaves", "length_ang": 2.27, "bond_order": 0.48, "charge": -0.96, "hydrogen_bonds_accepted": 0}, {"atoms": "Zr6–F7", "group": "F", "length_ang": 1.98, "bond_order": 0.69, "charge": -0.57, "hydrogen_bonds_accepted": 0, "angle_from_the_leaving_atom": 84}, {"atoms": "Zr6–F8", "group": "F", "length_ang": 2.018, "bond_order": 0.59, "charge": -0.56, "hydrogen_bonds_accepted": 1, "angle_from_the_leaving_atom": 95}, {"atoms": "Zr6–F9", "group": "F", "length_ang": 1.969, "bond_order": 0.74, "charge": -0.55, "hydrogen_bonds_accepted": 0, "angle_from_the_leaving_atom": 148}, {"atoms": "Zr6–F10", "group": "F", "length_ang": 3.057, "bond_order": 0.06, "charge": -0.69, "hydrogen_bonds_accepted": 2, "angle_from_the_leaving_atom": 67}, {"atoms": "Zr6–O11", "group": "OH₂", "length_ang": 2.238, "bond_order": 0.39, "charge": -0.72, "hydrogen_bonds_accepted": 0, "angle_from_the_leaving_atom": 117}, {"atoms": "Zr6–O12", "group": "OH₂", "length_ang": 2.222, "bond_order": 0.41, "charge": -0.69, "hydrogen_bonds_accepted": 0, "angle_from_the_leaving_atom": 75}]}, {"point": "intermediate 1", "what": "an intermediate with the bond whole, and a new group other than water on the metal", "molecules": "Zr₂H₁₂NO₆F₄⁺ + H₂O", "free_energy_at_25_C_kJ_per_mol": {"ωB97M-V": -244.5, "PBE0-D3(BJ)": -206.1, "r²SCAN-D4": -224.7, "LC-ωPBE-D3(BJ)": -241.3, "ωB97M-V in C-PCM": -277.7}, "energy_without_thermal_terms_by_ωB97M-V_kJ_per_mol": -337.4, "centre": "Zr6", "centre's_charge": 1.9, "centre's_neighbours": [{"atoms": "Zr6–N5", "group": "NH₂(Zr), which leaves", "length_ang": 2.308, "bond_order": 0.42, "charge": -0.99, "hydrogen_bonds_accepted": 0}, {"atoms": "Zr6–F7", "group": "F", "length_ang": 1.97, "bond_order": 0.72, "charge": -0.56, "hydrogen_bonds_accepted": 0, "angle_from_the_leaving_atom": 90}, {"atoms": "Zr6–F8", "group": "F", "length_ang": 2.012, "bond_order": 0.61, "charge": -0.57, "hydrogen_bonds_accepted": 1, "angle_from_the_leaving_atom": 84}, {"atoms": "Zr6–F9", "group": "F", "length_ang": 2.025, "bond_order": 0.58, "charge": -0.57, "hydrogen_bonds_accepted": 1, "angle_from_the_leaving_atom": 81}, {"atoms": "Zr6–F10", "group": "F", "length_ang": 1.992, "bond_order": 0.69, "charge": -0.57, "hydrogen_bonds_accepted": 0, "angle_from_the_leaving_atom": 176}, {"atoms": "Zr6–O12", "group": "OH₂", "length_ang": 2.267, "bond_order": 0.34, "charge": -0.73, "hydrogen_bonds_accepted": 0, "angle_from_the_leaving_atom": 93}]}, {"point": "saddle 2", "what": "Between the two ends of its descents, Zr6–N5 breaks.", "unstable_mode_per_cm": "74i", "that_mode_mostly_changes": ["N5–Zr6"], "free_energy_at_25_C_kJ_per_mol": {"ωB97M-V": -198.1, "PBE0-D3(BJ)": -152.5, "r²SCAN-D4": -178.6, "LC-ωPBE-D3(BJ)": -187.4, "ωB97M-V in C-PCM": -239.6}, "energy_without_thermal_terms_by_ωB97M-V_kJ_per_mol": -283.6, "centre": "Zr6", "centre's_charge": 1.92, "centre's_neighbours": [{"atoms": "Zr6–N5", "group": "NH₂(Zr), which leaves", "length_ang": 3.41, "bond_order": 0.06, "charge": -0.94, "hydrogen_bonds_accepted": 0}, {"atoms": "Zr6–F7", "group": "F", "length_ang": 1.976, "bond_order": 0.69, "charge": -0.57, "hydrogen_bonds_accepted": 0, "angle_from_the_leaving_atom": 151}, {"atoms": "Zr6–F8", "group": "F", "length_ang": 1.98, "bond_order": 0.67, "charge": -0.58, "hydrogen_bonds_accepted": 0, "angle_from_the_leaving_atom": 67}, {"atoms": "Zr6–F9", "group": "F", "length_ang": 1.977, "bond_order": 0.69, "charge": -0.57, "hydrogen_bonds_accepted": 0, "angle_from_the_leaving_atom": 73}, {"atoms": "Zr6–F10", "group": "F", "length_ang": 2.027, "bond_order": 0.58, "charge": -0.57, "hydrogen_bonds_accepted": 1, "angle_from_the_leaving_atom": 63}, {"atoms": "Zr6–O12", "group": "OH₂", "length_ang": 2.302, "bond_order": 0.33, "charge": -0.69, "hydrogen_bonds_accepted": 0, "angle_from_the_leaving_atom": 134}, {"atoms": "Zr6–O14", "group": "OH₂", "length_ang": 2.237, "bond_order": 0.38, "charge": -0.73, "hydrogen_bonds_accepted": 0, "angle_from_the_leaving_atom": 85}]}, {"point": "the products' complex", "molecules": "ZrH₁₁NO₅²⁺ + ZrH₃O₂F₄⁻", "free_energy_at_25_C_kJ_per_mol": {"ωB97M-V": -313.4, "PBE0-D3(BJ)": -270.3, "r²SCAN-D4": -293.4, "LC-ωPBE-D3(BJ)": -309.9, "ωB97M-V in C-PCM": -360.4}, "energy_without_thermal_terms_by_ωB97M-V_kJ_per_mol": -395.0, "centre": "Zr6", "centre's_charge": 1.88, "centre's_neighbours": [{"atoms": "Zr6–N5", "group": "NH₃(Zr), which leaves", "length_ang": 6.402, "bond_order": 0, "charge": -0.79, "hydrogen_bonds_accepted": 0}, {"atoms": "Zr6–F7", "group": "F", "length_ang": 1.989, "bond_order": 0.67, "charge": -0.59, "hydrogen_bonds_accepted": 0}, {"atoms": "Zr6–F8", "group": "F", "length_ang": 1.993, "bond_order": 0.67, "charge": -0.59, "hydrogen_bonds_accepted": 0}, {"atoms": "Zr6–F9", "group": "F", "length_ang": 2.051, "bond_order": 0.54, "charge": -0.58, "hydrogen_bonds_accepted": 1}, {"atoms": "Zr6–F10", "group": "F", "length_ang": 2.046, "bond_order": 0.53, "charge": -0.59, "hydrogen_bonds_accepted": 1}, {"atoms": "Zr6–O13", "group": "OH₂", "length_ang": 2.32, "bond_order": 0.3, "charge": -0.7, "hydrogen_bonds_accepted": 0}, {"atoms": "Zr6–O14", "group": "OH", "length_ang": 2.034, "bond_order": 0.73, "charge": -0.81, "hydrogen_bonds_accepted": 1}]}], "barrier": {"at_25_C_kJ_per_mol": {"ωB97M-V": 46.4, "PBE0-D3(BJ)": 53.6, "r²SCAN-D4": 46.2, "LC-ωPBE-D3(BJ)": 53.9, "ωB97M-V in C-PCM": 38.2}, "range_over_the_methods_kJ_per_mol": 15.7, "that_range_as_percent_of_ωB97M-V's_barrier": 34, "by_ωB97M-V_it_runs": "from intermediate 1 to saddle 2", "its_parts_by_ωB97M-V_kJ_per_mol": {"energy_in_a_vacuum": 19.3, "the_continuum": 34.5, "zero_point_energy": -5.6, "thermal_enthalpy": 1.8, "minus_T_times_entropy": -3.7}, "the_same_rise_by_the_structures'_B3LYP-D4_kJ_per_mol": 54.8}, "rates": [{"celsius": 25, "barrier_by_ωB97M-V_kJ_per_mol": 46.4, "log10_of_the_rate_per_second_with_1_mol_per_L_of_etchant_with_its_parts_together": {"ωB97M-V": 4.7, "PBE0-D3(BJ)": 3.4, "r²SCAN-D4": 4.7, "LC-ωPBE-D3(BJ)": 3.3, "ωB97M-V in C-PCM": 6.1}}, {"celsius": 80, "barrier_by_ωB97M-V_kJ_per_mol": 45.6, "log10_of_the_rate_per_second_with_1_mol_per_L_of_etchant_with_its_parts_together": {"ωB97M-V": 6.1, "PBE0-D3(BJ)": 5.1, "r²SCAN-D4": 6.2, "LC-ωPBE-D3(BJ)": 5.0, "ωB97M-V in C-PCM": 7.3}}], "net_reaction": {"about": "That bond's reaction with the neutral reagent, between separate molecules in the continuum with no explicit water, each at 1 mol/L but for water, which is pure. The form of [NH2][Zr]([OH])([OH])[OH] that is used has NH₃(Zr) and O(Zr) in place of the named form's NH₂(Zr) and OH(Zr), since none was found that is clearly lower by ωB97M-V. Against eight measured equilibria, ωB97M-V's net reactions are 28 kJ/mol (109%) too favourable for the four in which HF replaces a borate's OH, and 6 (47%) off on average for the rest. Against the NBS tables (Wagman et al., J. Phys. Chem. Ref. Data 11, Suppl. 2, 1982), ωB97M-V in SMD hydrates a lone HF 14 kJ/mol (43%) too weakly, and a water 4 kJ/mol (16%) too strongly, which by itself makes the side with HF too high.", "smiles": "F + [OH][Zr]([OH])([OH])[NH][Zr]([F])([F])[F] >> [F][Zr]([F])([F])[F] + [NH2][Zr]([OH])([OH])[OH]", "free_energy_at_25_C_kJ_per_mol": {"ωB97M-V": -104.8, "PBE0-D3(BJ)": -102.2, "r²SCAN-D4": -111.2, "LC-ωPBE-D3(BJ)": -112.2, "CCSD(T)": -118.6, "ωB97M-V in C-PCM": -80.8}, "energy_without_thermal_terms_by_ωB97M-V_kJ_per_mol": -111.4}, "starts_in_the_search": 10355, "series": ["MF₃–NHM(OH)₃, in which what changes is the element M", "ZrF₃–NHZr(OH)₃ with each etchant"], "structures_ang": {"the separate cluster": ["O 0.910 1.630 2.292", "Zr 0.044 0.120 1.326", "O 1.282 -1.317 0.774", "O -1.541 -0.437 2.387", "N -0.583 0.780 -0.550", "Zr -0.047 -0.054 -2.295", "F 1.909 0.024 -2.418", "F -0.896 0.964 -3.727", "F -0.626 -1.928 -2.252", "H 1.824 1.933 2.192", "H 1.152 -2.274 0.700", "H -2.240 -1.053 2.127", "H -1.188 1.612 -0.557"], "the reactants' complex": ["O 1.841 -0.888 -2.859", "Zr 1.094 0.218 -1.015", "O 2.817 1.073 -1.016", "O -0.129 1.547 -1.942", "N 0.217 1.033 0.874", "Zr -1.939 0.687 1.488", "F -1.661 1.830 3.080", "F -2.339 -0.949 0.357", "F -3.872 1.132 1.546", "F 0.202 -2.595 1.830", "O -1.209 -0.893 2.776", "O -2.067 1.992 -0.294", "O -0.487 -1.344 -1.422", "O 1.759 -1.432 0.317", "H 2.780 -0.912 -3.105", "H 3.760 1.159 -1.202", "H 0.210 2.355 -2.358", "H 0.353 2.050 0.826", "H 1.114 -1.938 0.949", "H -0.852 -0.653 3.646", "H 0.778 0.718 1.673", "H -0.595 -1.672 2.374", "H -1.373 1.890 -1.030", "H -2.933 2.150 -0.703", "H -1.259 -1.307 -0.799", "H -0.222 -2.276 -1.491", "H 2.602 -1.326 0.784", "H 1.410 -1.649 -3.282"], "saddle 1": ["O 2.050 -1.116 -2.763", "Zr 1.182 0.233 -1.164", "O 2.868 1.160 -1.252", "O -0.074 1.617 -1.959", "N 0.457 0.943 0.820", "Zr -1.629 0.528 1.613", "F -0.999 1.544 3.191", "F -1.935 -1.083 0.437", "F -3.476 1.162 1.867", "F 0.394 -1.657 2.305", "O -1.851 -1.127 3.103", "O -1.931 1.848 -0.149", "O -0.532 -1.156 -1.771", "O 1.565 -1.503 0.163", "H 3.008 -1.162 -2.914", "H 3.732 1.415 -1.597", "H 0.279 2.486 -2.207", "H 0.563 1.965 0.810", "H 1.695 -2.374 -0.243", "H -1.920 -0.883 4.041", "H 1.075 0.617 1.571", "H -0.934 -1.550 2.958", "H -2.826 2.032 -0.475", "H -1.293 1.823 -0.935", "H -1.056 -0.884 -2.542", "H -1.167 -1.248 -1.017", "H 1.072 -1.632 1.065", "H 1.684 -1.996 -2.959"], "intermediate 1": ["O -0.508 -0.099 3.401", "Zr -0.116 -0.037 1.478", "O -1.203 1.506 0.832", "O 1.645 1.244 1.180", "N 0.403 -1.061 -0.442", "Zr -0.731 -0.738 -2.426", "F 0.078 -2.374 -3.168", "F 0.805 0.494 -2.838", "F -2.201 -1.656 -1.378", "F -1.787 -0.384 -4.077", "O 1.499 -1.546 2.177", "O -1.745 1.150 -1.684", "O -1.758 -1.523 1.207", "O 1.631 2.433 -1.113", "H -1.619 1.961 -2.201", "H -1.608 2.244 1.310", "H 2.525 0.880 1.367", "H 1.387 -0.844 -0.641", "H 1.697 1.741 0.291", "H 2.253 -1.826 1.633", "H 0.380 -2.076 -0.294", "H 1.811 -1.522 3.096", "H -1.580 1.385 -0.716", "H 2.485 2.788 -1.405", "H -2.089 -1.658 0.283", "H -2.526 -1.489 1.801", "H 1.381 1.761 -1.786", "H -0.510 -0.753 4.113"], "saddle 2": ["O 0.518 3.384 -0.020", "Zr 0.807 1.537 -0.545", "O 1.293 0.711 1.264", "O 3.108 1.541 -0.841", "N -1.143 0.923 -0.771", "Zr -1.666 -1.929 1.024", "F -1.305 -3.838 1.390", "F -1.904 -0.284 2.100", "F -3.269 -1.655 -0.100", "F -0.679 -2.115 -0.736", "O 1.145 2.316 -2.693", "O -3.190 -2.552 2.633", "O 1.111 -0.446 -1.656", "O 0.405 -1.607 1.807", "H -3.556 -3.452 2.617", "H 0.807 -0.676 1.630", "H 3.649 0.889 -0.366", "H -1.507 0.201 -1.392", "H 3.495 1.627 -1.728", "H 0.649 3.111 -2.951", "H -1.928 1.484 -0.434", "H 1.054 1.687 -3.428", "H -3.923 -1.957 2.863", "H 0.502 -1.172 -1.366", "H 2.007 -0.816 -1.687", "H 1.078 -2.255 1.546", "H 2.052 1.009 1.787", "H 0.387 4.335 0.053"], "the products' complex": ["O 1.038 0.800 1.012", "Zr 2.025 -0.483 -0.552", "O 0.735 0.603 -1.945", "O 3.552 0.731 -0.364", "N 2.807 -1.780 1.216", "Zr -2.744 1.143 -0.061", "F -4.364 0.934 -1.196", "F -3.295 2.944 0.592", "F -2.138 -0.737 -0.613", "F -1.509 0.899 1.553", "O 2.666 -1.723 -1.885", "O 0.189 -1.678 -0.002", "O -4.162 0.172 1.498", "O -1.368 1.907 -1.350", "H 1.397 1.682 1.198", "H -0.108 1.143 -1.703", "H 2.392 -2.716 1.242", "H 3.823 -1.909 1.169", "H -3.966 0.218 2.448", "H 2.788 -2.432 -2.526", "H 0.195 -2.638 -0.139", "H 3.840 1.440 0.228", "H -1.253 2.857 -1.503", "H 0.072 0.816 1.247", "H 2.610 -1.347 2.124", "H -5.128 0.232 1.412", "H -0.719 -1.346 -0.249", "H 0.623 0.268 -2.849"]}, "run_times": ["search by a learned potential (OrbMol-v2) plus a model of solvation (28 atoms): 1,022 s on 32 vCPUs (Intel Xeon).", "convergence of saddles, with the descents to their ends, by B3LYP-D4 in C-PCM water, in PySCF, 3 runs (28 atoms): 511 to 1,432 s each on 16 vCPUs (AMD EPYC).", "relaxation of the lowest candidates by B3LYP-D4 in C-PCM water, in PySCF, 4 runs (28 atoms): 424 to 865 s each on 16 vCPUs (AMD EPYC, Intel Xeon).", "search by a learned potential (OrbMol-v2) plus a model of solvation, 7 runs (10 to 28 atoms): 28 to 1,778 s each on 16 vCPUs (AMD EPYC, Intel Xeon).", "vibrations by B3LYP-D4 in C-PCM water, in PySCF, 6 runs (28 atoms): 995 to 1,280 s each on 32 vCPUs (AMD EPYC, Intel Xeon).", "def2-TZVPD single points in PySCF, in four functionals in SMD water, and in ωB97M-V also in C-PCM and a vacuum, 7 runs (28 atoms): 772 to 1,357 s each on 8 vCPUs (AMD EPYC, Intel Xeon).", "relaxation of the lowest candidates by B3LYP-D4 in C-PCM water, in PySCF (13 atoms): 342 s on 8 vCPUs (AMD EPYC).", "vibrations by B3LYP-D4 in C-PCM water, in PySCF (13 atoms): 264 s on 16 vCPUs (AMD EPYC).", "relaxation of the lowest candidates by B3LYP-D4 in C-PCM water, in PySCF, 8 runs (2 to 15 atoms): 12 to 165 s each on 4 vCPUs (AMD EPYC, Intel Xeon).", "vibrations by B3LYP-D4 in C-PCM water, in PySCF, 4 runs (2 to 15 atoms): 7 to 311 s each on 4 vCPUs (AMD EPYC).", "search by a learned potential (OrbMol-v2) plus a model of solvation, 3 runs (2 to 10 atoms): 11 to 226 s each on 4 vCPUs (AMD EPYC).", "def2-TZVPD single points in PySCF, in four functionals in SMD water, and in ωB97M-V also in C-PCM and a vacuum, 5 runs (2 to 15 atoms): 11 to 357 s each on 4 vCPUs (AMD EPYC)."]}